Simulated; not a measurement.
{"series": "Loss of L from Ag(hfac)L as a neutral molecule, in the gas", "what_changes": "the ligand L", "about": "These values are gathered from the members' own records, and the series may have further members that aren't given here. A pair of members is compared in the methods that have both. The methods disagree on it if two put it in opposite orders, each by more than any stated margin, and it's otherwise too close to tell if one is within that margin. Signs are counted likewise. A percentage is null where the mean size is within the margin. Agreement between methods doesn't show that they're right.", "quantities": [{"quantity": "the reaction's enthalpy at 298 K, in kJ/mol", "methods_and_checks": ["Single points, in Gaussian bases, on PBE0-D3(BJ) structures, with shared vibrational and spin–orbit terms. CCSD(T) is in a triple-zeta basis, with MP2's correction to quadruple zeta. A member may never have been made. The check that follows covers only the members that are marked as within it. On 25 measured binding enthalpies of neutral ligands (mostly CO on transition metals, and amines and ethers on group 13), ωB97M-V is off by a mean of 13 kJ/mol (12%), and misses the marks that were set beforehand."], "members": [{"member": "Ag(hfac)(C2H4) (L = C2H4, ethylene)", "ωB97M-V": 103.9, "PBE0-D3(BJ)": 119.1, "r²SCAN-D4": 140.1, "ωB97M(2)": 116.7, "CCSD(T)": 115.4}, {"member": "Ag(hfac)(vtms) (L = vtms, vinyltrimethylsilane)", "ωB97M-V": 121.0, "PBE0-D3(BJ)": 135.3, "r²SCAN-D4": 155.4, "ωB97M(2)": 134.4, "CCSD(T)": 134.5}, {"member": "Ag(hfac)(C2Me2) (L = C2Me2, 2-butyne)", "ωB97M-V": 105.3, "PBE0-D3(BJ)": 118.3, "r²SCAN-D4": 136.8, "ωB97M(2)": 115.9, "CCSD(T)": 115.4}, {"member": "Ag(hfac)(CO) (L = CO, carbonyl)", "ωB97M-V": 84.8, "PBE0-D3(BJ)": 106.6, "r²SCAN-D4": 130.2, "ωB97M(2)": 99.0, "CCSD(T)": 95.7}, {"member": "Ag(hfac)(N2) (L = N2, dinitrogen)", "ωB97M-V": 31.2, "PBE0-D3(BJ)": 41.4, "r²SCAN-D4": 56.2, "ωB97M(2)": 39.8, "CCSD(T)": 38.1}, {"member": "Ag(hfac)(CNMe) (L = CNMe, methyl isocyanide)", "ωB97M-V": 132.6, "PBE0-D3(BJ)": 150.6, "r²SCAN-D4": 168.3, "ωB97M(2)": 147.3, "CCSD(T)": 145.9}, {"member": "Ag(hfac)(PF3) (L = PF3, trifluorophosphine)", "ωB97M-V": 89.6, "PBE0-D3(BJ)": 106.6, "r²SCAN-D4": 127.5, "ωB97M(2)": 102.2, "CCSD(T)": 101.9}, {"member": "Ag(hfac)(PH3) (L = PH3, phosphine)", "ωB97M-V": 112.6, "PBE0-D3(BJ)": 127.0, "r²SCAN-D4": 140.5, "ωB97M(2)": 123.7, "CCSD(T)": 121.6}, {"member": "Ag(hfac)(PMe3) (L = PMe3, trimethylphosphine)", "ωB97M-V": 159.6, "PBE0-D3(BJ)": 176.1, "r²SCAN-D4": 189.4, "ωB97M(2)": 171.4, "CCSD(T)": 170.2}, {"member": "Ag(hfac)(PEt3) (L = PEt3, triethylphosphine)", "ωB97M-V": 172.4, "PBE0-D3(BJ)": 190.0, "r²SCAN-D4": 201.9, "ωB97M(2)": 184.5}, {"member": "Ag(hfac)(NH3) (L = NH3, ammine)", "ωB97M-V": 100.1, "PBE0-D3(BJ)": 106.3, "r²SCAN-D4": 115.3, "ωB97M(2)": 107.8, "CCSD(T)": 107.1}, {"member": "Ag(hfac)(NMe3) (L = NMe3, trimethylamine)", "ωB97M-V": 107.9, "PBE0-D3(BJ)": 111.5, "r²SCAN-D4": 124.9, "ωB97M(2)": 120.0, "CCSD(T)": 124.4}, {"member": "Ag(hfac)(py) (L = py, pyridine)", "ωB97M-V": 111.1, "PBE0-D3(BJ)": 118.3, "r²SCAN-D4": 130.1, "ωB97M(2)": 122.3, "CCSD(T)": 123.4}, {"member": "Ag(hfac)(NCMe) (L = NCMe, acetonitrile)", "ωB97M-V": 91.2, "PBE0-D3(BJ)": 99.5, "r²SCAN-D4": 111.6, "ωB97M(2)": 99.7, "CCSD(T)": 98.1}, {"member": "Ag(hfac)(OH2) (L = OH2, aqua)", "ωB97M-V": 57.9, "PBE0-D3(BJ)": 58.5, "r²SCAN-D4": 67.9, "ωB97M(2)": 59.7, "CCSD(T)": 58.2}, {"member": "Ag(hfac)(thf) (L = thf, tetrahydrofuran)", "ωB97M-V": 76.3, "PBE0-D3(BJ)": 75.4, "r²SCAN-D4": 87.1, "ωB97M(2)": 82.7, "CCSD(T)": 84.8}, {"member": "Ag(hfac)(SMe2) (L = SMe2, dimethyl sulfide)", "ωB97M-V": 110.6, "PBE0-D3(BJ)": 121.8, "r²SCAN-D4": 133.8, "ωB97M(2)": 120.3, "CCSD(T)": 120.0}], "agreement": {"margin": 4.0, "all methods": {"on_each_member's_sign": {"agree": 17, "disagree": 0}, "on_each_pair's_order": {"agree": 109, "disagree": 10, "too_close_to_tell": 17}}, "PBE0-D3(BJ) against ωB97M-V": {"on_each_member's_sign": {"agree": 17, "disagree": 0}, "on_each_pair's_order": {"agree": 118, "disagree": 1, "too_close_to_tell": 17}, "mean_difference": 11.4, "mean_absolute_difference_as_percent_of_the_mean_size": 11.1, "mean_absolute_difference_in_changes_between_members_as_percent_of_their_mean_size": 20.1}, "r²SCAN-D4 against ωB97M-V": {"on_each_member's_sign": {"agree": 17, "disagree": 0}, "on_each_pair's_order": {"agree": 110, "disagree": 7, "too_close_to_tell": 19}, "mean_difference": 26.4, "mean_absolute_difference_as_percent_of_the_mean_size": 25.4, "mean_absolute_difference_in_changes_between_members_as_percent_of_their_mean_size": 31.7}, "ωB97M(2) against ωB97M-V": {"on_each_member's_sign": {"agree": 17, "disagree": 0}, "on_each_pair's_order": {"agree": 122, "disagree": 0, "too_close_to_tell": 14}, "mean_difference": 10.5, "mean_absolute_difference_as_percent_of_the_mean_size": 10.1, "mean_absolute_difference_in_changes_between_members_as_percent_of_their_mean_size": 9.5}, "CCSD(T) against ωB97M-V": {"on_each_member's_sign": {"agree": 16, "disagree": 0}, "on_each_pair's_order": {"agree": 108, "disagree": 0, "too_close_to_tell": 12}, "mean_difference": 9.94, "mean_absolute_difference_as_percent_of_the_mean_size": 10.0, "mean_absolute_difference_in_changes_between_members_as_percent_of_their_mean_size": 12.6}}}, {"quantity": "the length of the bond that breaks, in Å", "methods_and_checks": ["Relaxed in PBE0-D3(BJ), in the DFT code. On 33 measured gas-phase bond lengths, PBE0-D3(BJ) is off by a mean of 0.009 Å (0.5%), and passes the marks that were set beforehand."], "members": [{"member": "Ag(hfac)(CO) (L = CO, carbonyl)", "PBE0-D3(BJ)": 1.986}, {"member": "Ag(hfac)(N2) (L = N2, dinitrogen)", "PBE0-D3(BJ)": 2.127}, {"member": "Ag(hfac)(CNMe) (L = CNMe, methyl isocyanide)", "PBE0-D3(BJ)": 2.011}, {"member": "Ag(hfac)(PF3) (L = PF3, trifluorophosphine)", "PBE0-D3(BJ)": 2.264}, {"member": "Ag(hfac)(PH3) (L = PH3, phosphine)", "PBE0-D3(BJ)": 2.308}, {"member": "Ag(hfac)(PMe3) (L = PMe3, trimethylphosphine)", "PBE0-D3(BJ)": 2.317}, {"member": "Ag(hfac)(PEt3) (L = PEt3, triethylphosphine)", "PBE0-D3(BJ)": 2.318}, {"member": "Ag(hfac)(NH3) (L = NH3, ammine)", "PBE0-D3(BJ)": 2.179}, {"member": "Ag(hfac)(NMe3) (L = NMe3, trimethylamine)", "PBE0-D3(BJ)": 2.195}, {"member": "Ag(hfac)(py) (L = py, pyridine)", "PBE0-D3(BJ)": 2.142}, {"member": "Ag(hfac)(NCMe) (L = NCMe, acetonitrile)", "PBE0-D3(BJ)": 2.097}, {"member": "Ag(hfac)(OH2) (L = OH2, aqua)", "PBE0-D3(BJ)": 2.288}, {"member": "Ag(hfac)(thf) (L = thf, tetrahydrofuran)", "PBE0-D3(BJ)": 2.242}, {"member": "Ag(hfac)(SMe2) (L = SMe2, dimethyl sulfide)", "PBE0-D3(BJ)": 2.383}]}]}